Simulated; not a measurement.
{"formula": "YSc2Ag3", "space_group": "P4/mmm", "property": "plasma frequency and Fermi velocity", "method": {"name": "r²SCAN", "program": "The DFT code and BoltzTraP2 26.3.1", "known_error": "In our tests on 28 metals, its plasma frequencies missed the measured ones by 13% in the median and were mostly too high, most of all in the magnets Fe and FeSn, at 1.7 and 2.6 times the measured."}, "notes": ["BoltzTraP2 interpolated the bands from 164 irreducible k-points. The sums over the Fermi surface are at 300 K, without spin–orbit coupling. The plasma frequency is Drude's, unscreened. All electrons are taken to have one mean free path λ, which isn't calculated. Correlations that make electrons heavier are left out."], "values": {"plasma_frequency_eV": 4.73, "rms_fermi_velocity_1e5_m_per_s": 5.23, "resistivity_times_mean_free_path_1e-16_ohm_m2": 12.2, "lowest_plasma_frequency_eV": 4.02, "highest_plasma_frequency_eV": 5.05, "resistivity_times_mean_free_path_along_best_axis_1e-16_ohm_m2": 10.5, "resistivity_times_mean_free_path_along_worst_axis_1e-16_ohm_m2": 18.2}, "structure": {"cell": {"a": 3.487, "c": 10.433}, "sites": [["Y", "1a", 0, 0, 0], ["Sc", "2g", 0, 0, 0.3399], ["Ag", "1d", 0.5, 0.5, 0.5], ["Ag", "2h", 0.5, 0.5, 0.188]], "relaxed_in": "r²SCAN", "starting_structure": "a calculated one from the Alexandria database"}, "ground_state": {"method": "r²SCAN", "program": "dft", "energy_above_hull_meV_per_atom": 8, "magnetic_order": "none"}, "notes_on_the_results": {"notes": ["The plasma frequency is 5.05 eV in the ab plane and 4.02 along c, with a root mean square of 4.73. On their own k-mesh, these sums have 0.66 states per eV and atom at the Fermi level.", "The resistivity times λ is 10.5 × 10⁻¹⁶ Ω m² in the ab plane and 18.2 along c, with a harmonic mean of 12.2."]}, "run_times": {"this_property": ["r²SCAN single point with band energies, 2 runs (6 atoms, 384 k-points): 14 s (bands at 72 k-points) and 15 s (bands at 164 k-points) on 4 vCPUs (AMD EPYC).", "r²SCAN single point with band energies (6 atoms, 384 k-points, bands at 320 k-points): 8 s on 16 vCPUs (AMD EPYC).", "BoltzTraP2, band interpolation and Boltzmann transport, 2 runs (6 atoms, 6 bands): 7 s (72 irreducible k-points) and 9 s (164 irreducible k-points) on 4 vCPUs (AMD EPYC).", "Together these used 5.1 vCPU-minutes."]}}